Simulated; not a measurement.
{"formula": "RbCrGeS3", "space_group": "P2_1/m", "property": "effective masses", "method": {"name": "r²SCAN without spin–orbit coupling or phonons, as the bare bands' conductivity masses, averaged over each edge's carriers at 300 K", "program": "The DFT code and BoltzTraP2 26.3.1", "known_error": "We have no test on magnets, whose masses depend strongly on the functional."}, "notes": ["A carrier's mass is the harmonic mean over directions.", "The distance to the next band is the least at one k-point, among the states within 0.1 eV of the edge.", "A density-of-states mass is that of one band with both spins which would hold as many carriers.", "The moments are held in their order, which a real crystal may have lost at 300 K. Another order, even of nearly the same energy, can halve or double a heavy mass.", "Coordinates of k are in the reciprocal axes of the conventional cell.", "The remaining notes are on the crystal's structure and ground state.", "r²SCAN can choose the wrong magnetic order, or give one to a crystal that really has none."], "caution": "The crystal's structure or ground state is in some doubt; see the notes after the results.", "structure": {"cell": {"a": 8.287, "b": 3.645, "c": 10.268, "beta": 112.68}, "sites": [["Rb", "2e", 0.2186, 0.25, 0.2568], ["Cr", "2e", 0.6247, 0.25, 0.1502], ["Ge", "2e", 0.1373, 0.25, 0.5611], ["S", "2e", 0.1541, 0.25, 0.7897], ["S", "2e", 0.5848, 0.25, 0.9085], ["S", "2e", 0.6546, 0.25, 0.4008]], "relaxed_in": "r²SCAN", "starting_structure": "a calculated one from the Open Quantum Materials Database"}, "values": {"electron_mass_mₑ": 1.1, "electron_masses_by_direction_mₑ": {"at 12° from [101]": 0.7, "along b": 1.2, "at 2° from [10−1]": 2.8}, "electron_density_of_states_mass_mₑ": 1.0, "effective_density_of_conduction_states_at_300_K_per_cm3": 2.6e+19, "conduction_bottom_at": "zone-boundary point k = (0, 0, 0.5)", "distance_to_the_next_conduction_band_of_its_spin_eV": 0.02, "distance_to_the_conduction_bottom_of_the_other_spin_eV": 0.44, "hole_mass_mₑ": 1.0, "hole_masses_by_direction_mₑ": {"along b": 0.41, "at 19° from the normal to the ab plane": 2.0, "at 19° from a": 16}, "hole_density_of_states_mass_mₑ": 1.9, "effective_density_of_valence_states_at_300_K_per_cm3": 6.4e+19, "valence_top_at": "near k = (0.49, 0.08, −0.49)", "distance_to_the_next_valence_band_of_its_spin_eV": 0.86, "distance_to_the_valence_top_of_the_other_spin_eV": 0.14}, "ground_state": {"method": "r²SCAN", "program": "dft", "energy_above_hull_meV_per_atom": 47, "magnetic_order": "ferromagnetic", "kind_of_order_is_decided_in_this_method": false}, "notes_on_the_results": {"notes": ["The remaining notes are on the crystal's structure and ground state.", "The magnetic order is undecided, since the lowest states are too close to rank with confidence.", "The gap depends on the order: in r²SCAN and on the same k-points, another state, with opposed spins and no net moment, has a gap that is 0.05 eV wider.", "Without a U, the gap in r²SCAN of a compound with moments on an open d shell can be several times too narrow."]}, "run_times": {"this_property": ["r²SCAN single point with band energies, 7 runs (12 atoms, 144 k-points, spin-polarised): from 19 s (bands at 59 k-points) to 84 s (bands at 320 k-points) on 16 vCPUs (Intel Xeon), summing to 4.3 min.", "BoltzTraP2, band interpolation and Boltzmann transport (12 atoms, 6 bands, 695 irreducible k-points): 28 s on 4 vCPUs (AMD EPYC).", "Together these used 71 vCPU-minutes."]}}